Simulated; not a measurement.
{"title": "Alkene elimination, on hydroxylated anatase TiO₂(001), with 4.7 terminal OH per nm²: first Ti(OiPr)₄ binds at O–H and loses OiPr as iPrOH; and in this step the grafted group's OiPr loses an alkene", "sort": "alkene elimination", "process": "Steps of this sort occur in a precursor's thermal decomposition, as in chemical vapour deposition. These molecules and this surface are one of many combinations that were calculated for comparison, and need not be a working process.", "equation": "O–Ti(OiPr)₃* → O–Ti(OH)(OiPr)₂* + MeCH=CH₂", "notation": "A star marks what is bound to the surface. The atoms before a grafted atom count the surface's hydrogens that its ligands have taken, and it may be bonded to more. OiPr is isopropoxo.", "surface": "hydroxylated anatase TiO₂(001), with 4.7 terminal OH per nm², carrying the product of O–H* + Ti(OiPr)₄ → O–Ti(OiPr)₃* + iPrOH. Its Ti atom is bonded to one O and one OH of the face's own", "molecules": ["Ti(OiPr)₄, tetraisopropoxotitanium (TTIP)"], "series": [{"series": "on several surfaces: first Ti(OiPr)₄ binds at X–H and loses OiPr as iPrOH; and in this step the grafted group's OiPr loses an alkene", "what_changes": "the surface", "here": "hydroxylated anatase TiO₂(001), with 4.7 terminal OH per nm²"}], "method": {"slab": "The slab was cut from the bulk crystal, with 4 trilayers, of which the lowest 2 are held. Split water has opened every third row of its Ti–O–Ti bridges, at places that were sought with the learned potential PET-MAD and ranked in r²SCAN+rVV10. Its back has the same ending, which is held too. The cell has r²SCAN+rVV10's own lattice constants. The spacing of the opened rows is this cell's, and the slab leaves out the real clean face's reconstruction. One OH in six gives no hydrogen bond. For this record DFT relaxed all but the 63 held atoms of the slab's 159 (Ti₃₇C₉H₃₂O₈₁), in a periodic cell of 11.33 by 11.33 Å at 90° (1.28 nm²) that is 30 Å high.", "dft": "Plane-wave PAW DFT in our DFT code, with a cutoff of 540 eV (around which the plane waves fade out), a 2×2 mesh of k-points shifted from Γ by 0.5 and 0.5 of a step, Gaussian smearing of 0.01 eV and a dipole correction. Each gas is one molecule in a box, at the same cutoff. Structures were converged on r²SCAN+rVV10's own forces, to 0.03 eV/Å unless a doubt says otherwise, by our optimiser, in which a learned potential only chooses the next point. Each energy is then a single point with a search for lower electronic states, magnetic ones included. The values in HSE06-D3(BJ), rev-vdW-DF2, RPBE and ωB97M-V are such single points on r²SCAN+rVV10's structures, and not those methods' own minima or saddles. RPBE has no dispersion term, so can put a state that dispersion binds, as it does a large adsorbed molecule, far too high.", "search": "Paths were searched with the potential PET-MAD (PET-MAD-S 1.6, learned from r²SCAN without spin), with D3(BJ) added. From 6 choices of reacting atoms it relaxed 224 poses with the bonds half made, tried to climb from 33 of them to saddles, and drove the bonds from 20 other starts, and found 46 paths, repeats included. The choices were of these sorts: through a ring of four atoms; with the hydrogen passed on by an OH bonded to two Ti; with the hydrogen passed on by an OH bonded to one Ti. A second learned potential made 178 further searches for saddles. The path that is given began as the second potential's proposal. 10 of the lowest paths were then tried in DFT. The record gives one that runs downhill from the gas if there is one, and otherwise the lowest, preferring those without side reactions. Each saddle has a negative curvature in DFT, and was followed down on both sides. A lower path, or another reaction altogether, may exist.", "zero_point_terms": "They are harmonic, from the vibrations of 15 atoms at and around the reacting bonds, with all the others held. Each is for r²SCAN+rVV10's own states, and needn't suit a method whose value is between others.", "warnings": "The optimiser's points go through the program's interface for dynamics, which can warn of a trajectory's energy whenever the search jumps to an unrelated structure. A real change of electronic state at a given structure shows against its single point, and is then listed as a doubt."}, "known_errors": ["This sort of step hasn't been checked against measurements. Where 17 of our saddles' energies from the gas were set against experiments, mostly for small molecules on silicon and metals, r²SCAN+rVV10 was off by 0.38 eV on average (70% of their mean size), and too low in 16. On the same structures the error was 0.30 eV (55%) in rev-vdW-DF2, 0.28 eV (51%) in RPBE.", "In 97 random steps of this kind, searched with one potential, a second search with twice the tries found a path more than 0.1 eV lower, or one with no barrier, in 16, where barriers averaged 0.9 eV. Three slower ones hadn't ended, and neither search can find a mechanism that wasn't among its routes.", "On our structures, mostly of non-metals, VASP's single points repeated 133 of r²SCAN+rVV10's barriers to 0.008 eV on average (1% of their mean size), and 159 reaction energies to 0.012 eV (1%). A finer k-mesh moved such values by under 0.01 eV on average (under 1%), and by 0.17 eV at most.", "Energies are electronic ones, extrapolated to no smearing, with no zero-point, thermal or entropy terms and no spin–orbit coupling. They hold for this slab and coverage, and the slab's size wasn't varied for this case."], "doubts": ["Some of these results are doubtful; see the notes after them."], "reacting_bonds": {"site_and_mechanism": "with the hydrogen passed on by an OH bonded to two Ti", "bonds_to_form": ["O116–H131", "O130–H121"], "bonds_to_break": ["O130–C128", "C127–H131", "O116–H121"]}, "outcome": "Two saddles were found on the path.", "values": [{"quantity": "barrier", "definition": "The energy of saddle 2 less that of intermediate 1. It's the path's largest rise from a minimum to a later saddle.", "eV": {"r²SCAN+rVV10": 1.86, "HSE06-D3(BJ)": 2.03, "rev-vdW-DF2": 1.75, "RPBE": 1.86, "ωB97M-V": 2.11}, "agreement": "The slab's 4 methods with dispersion span 0.36 eV, or 19% of r²SCAN+rVV10's value.", "zero_point_term_to_add_eV": {"r²SCAN+rVV10": -0.2}}, {"quantity": "reverse barrier", "definition": "The energy of saddle 2 less that of the path's end. It's the largest such rise on the way back from the path's end.", "eV": {"r²SCAN+rVV10": 0.95, "HSE06-D3(BJ)": 1.18, "rev-vdW-DF2": 0.89, "RPBE": 0.95, "ωB97M-V": 1.31}, "agreement": "The slab's 4 methods with dispersion span 0.42 eV, or 44% of r²SCAN+rVV10's value.", "zero_point_term_to_add_eV": {"r²SCAN+rVV10": -0.07}}, {"quantity": "reaction energy", "definition": "The energy of the products apart less that of the surface before the step. It's negative where the step releases energy. The surface after was relaxed from this path's end, and may not be in its lowest form.", "eV": {"r²SCAN+rVV10": 1.23, "HSE06-D3(BJ)": 1.25, "rev-vdW-DF2": 1.13, "RPBE": 0.23, "ωB97M-V": 1.14}, "agreement": "The slab's 4 methods with dispersion agree on the sign, and span 0.12 eV, or 10% of r²SCAN+rVV10's value. RPBE, without dispersion, has the same sign as r²SCAN+rVV10.", "zero_point_term_to_add_eV": {"r²SCAN+rVV10": -0.15}}, {"quantity": "reaction energy to the lowest product found", "definition": "The same equation's energy, to the lowest product of a separate search over sites and conformers, which a learned potential proposed and DFT relaxed. No path to that product was calculated. This case's series take this value. Its route or site, before it relaxed: through a ring of four atoms. In it O141 is bonded to H144, Ti126 and Ti106; H144 is bonded to O141. It's the lower of the two in r²SCAN+rVV10, but in RPBE the product of the plain reaction energy lies lower.", "eV": {"r²SCAN+rVV10": 0.82, "HSE06-D3(BJ)": 1.0, "rev-vdW-DF2": 0.87, "RPBE": 0.5, "ωB97M-V": 0.8}, "agreement": "The slab's 4 methods with dispersion agree on the sign, and span 0.20 eV, or 24% of r²SCAN+rVV10's value. RPBE, without dispersion, has the same sign as r²SCAN+rVV10."}, {"quantity": "reaction energy before anything leaves", "definition": "The energy of the path's end less that of the surface before the step.", "eV": {"r²SCAN+rVV10": 0.65, "HSE06-D3(BJ)": 0.61, "rev-vdW-DF2": 0.62, "RPBE": 0.46, "ωB97M-V": 0.54}, "agreement": "The slab's 4 methods with dispersion agree on the sign, and span 0.11 eV, or 17% of r²SCAN+rVV10's value. RPBE, without dispersion, has the same sign as r²SCAN+rVV10.", "zero_point_term_to_add_eV": {"r²SCAN+rVV10": -0.1}}, {"quantity": "desorption energy of what leaves", "definition": "The energy of the products apart less that of the path's end. It includes the surface's relaxation afterwards, and no barrier to it was searched for.", "eV": {"r²SCAN+rVV10": 0.58, "HSE06-D3(BJ)": 0.64, "rev-vdW-DF2": 0.51, "RPBE": -0.23, "ωB97M-V": 0.6}, "agreement": "The slab's 4 methods with dispersion agree on the sign, and span 0.13 eV, or 22% of r²SCAN+rVV10's value. RPBE, without dispersion, has the opposite sign to r²SCAN+rVV10.", "zero_point_term_to_add_eV": {"r²SCAN+rVV10": -0.05}}], "rate_constants": {"about": "log₁₀ of rates in s⁻¹ over one saddle at one site, by harmonic transition-state theory. Each takes its method's energies, and r²SCAN+rVV10's quantum vibrations of the atoms that the zero-point terms cover, with those under 50 cm⁻¹ raised to that. The spread is that of the methods with dispersion. It isn't the whole error, since tunnelling, other paths, anharmonic motion and the other atoms' entropy are left out. None is given where a barrier is too low for the theory, or from a molecule that the method binds by under 3kT. They haven't been checked against measurements, and aren't rates of growth or etching.", "tables": [{"of": "From intermediate 1 over saddle 2.", "rates": [{"celsius": 100, "log10_per_second": {"r²SCAN+rVV10": -9.6, "HSE06-D3(BJ)": -11.8, "rev-vdW-DF2": -8.1, "RPBE": -9.6, "ωB97M-V": -12.9}, "spread_in_decades": 4.8}, {"celsius": 200, "log10_per_second": {"r²SCAN+rVV10": -4.8, "HSE06-D3(BJ)": -6.5, "rev-vdW-DF2": -3.6, "RPBE": -4.7, "ωB97M-V": -7.4}, "spread_in_decades": 3.8}, {"celsius": 300, "log10_per_second": {"r²SCAN+rVV10": -1.6, "HSE06-D3(BJ)": -3.0, "rev-vdW-DF2": -0.6, "RPBE": -1.6, "ωB97M-V": -3.7}, "spread_in_decades": 3.1}, {"celsius": 400, "log10_per_second": {"r²SCAN+rVV10": 0.7, "HSE06-D3(BJ)": -0.6, "rev-vdW-DF2": 1.5, "RPBE": 0.7, "ωB97M-V": -1.2}, "spread_in_decades": 2.7}]}, {"of": "Backwards from the path's end over saddle 2. The molecule can desorb instead, so this doesn't rank gases by how readily they react.", "rates": [{"celsius": 100, "log10_per_second": {"r²SCAN+rVV10": -0.1, "HSE06-D3(BJ)": -3.2, "rev-vdW-DF2": 0.7, "RPBE": null, "ωB97M-V": -5.0}, "spread_in_decades": 5.7}, {"celsius": 200, "log10_per_second": {"r²SCAN+rVV10": 2.3, "HSE06-D3(BJ)": -0.1, "rev-vdW-DF2": 2.9, "RPBE": null, "ωB97M-V": -1.6}, "spread_in_decades": 4.5}, {"celsius": 300, "log10_per_second": {"r²SCAN+rVV10": 3.9, "HSE06-D3(BJ)": 1.9, "rev-vdW-DF2": 4.4, "RPBE": null, "ωB97M-V": 0.7}, "spread_in_decades": 3.7}, {"celsius": 400, "log10_per_second": {"r²SCAN+rVV10": 5.0, "HSE06-D3(BJ)": 3.3, "rev-vdW-DF2": 5.4, "RPBE": null, "ωB97M-V": 2.3}, "spread_in_decades": 3.1}]}]}, "notes": ["Where two minima follow each other on the path, the saddle between them wasn't located. They can differ in conformation or in bonding."], "states": {"about": "All of these are r²SCAN+rVV10's, unless a key names another method. An atom's number is its place in the cell, and a bonded neighbour is any atom within about 1.3 times the sum of the covalent radii, which at a saddle can be a mere contact. Energies count from the surface before the step, with any arriving gas far away. An imaginary wavenumber is from DFT's curvature along a direction that the optimiser's model gave, so its size is a lower limit. Stiff vibrations are the harmonic ones above 1300 cm⁻¹, of the atoms around the reacting bonds alone. A slab's gap and edges are those of the whole thin slab at its k-points, surface states and underside included, so they aren't the material's own. Those points omit Γ, so they can overstate even the slab's gap, and serve only to compare states. Where a molecule has no bound empty level, its LUMO is a state of its box. The dipole is the whole cell's, and is positive where its positive end is on top.", "in_order": [{"state": "the surface before the step", "is": "a minimum", "energy_eV": 0.0, "lengths_Å": {"O116–H131": 4.36, "O130–H121": 2.6, "O130–C128": 1.42, "C127–H131": 1.09, "O116–H121": 0.98}, "bonded_neighbours_Å": {"O116": "H121 0.98, Ti105 1.86, Ti126 2.20", "H121": "O116 0.98", "C127": "H131 1.09, H133 1.09, H132 1.09, C128 1.52", "C128": "H134 1.10, O130 1.42, C127 1.52, C129 1.52", "O130": "C128 1.42, Ti126 1.78", "H131": "C127 1.09"}, "bader_charges_e": {"O116": -1.21, "H121": 0.63, "C127": 0.03, "C128": 0.56, "O130": -1.12, "H131": 0.02}, "gap_eV": {"r²SCAN+rVV10": 2.17, "HSE06-D3(BJ)": 3.26}, "band_edges_from_the_vacuum_eV": {"r²SCAN+rVV10": {"highest_filled": -6.55, "lowest_empty": -4.39}, "HSE06-D3(BJ)": {"highest_filled": -7.33, "lowest_empty": -4.07}}, "dipole_e_Å": 0.37}, {"state": "the path's start", "is": "a minimum", "energy_eV": 0.05, "lengths_Å": {"O116–H131": 4.63, "O130–H121": 2.4, "O130–C128": 1.42, "C127–H131": 1.09, "O116–H121": 0.98}}, {"state": "saddle 1", "is": "a saddle", "energy_eV": 0.49, "lengths_Å": {"O116–H131": 3.59, "O130–H121": 1.21, "O130–C128": 1.44, "C127–H131": 1.09, "O116–H121": 1.21}, "angles_deg": {"C127–H131–O116": 95, "H121–O116–H131": 32, "C128–O130–H121": 129, "O116–H121–O130": 139}, "imaginary_wavenumber_per_cm": 953, "bonded_neighbours_Å": {"O116": "H121 1.21, Ti105 1.77, Ti126 2.17", "H121": "O116 1.21, O130 1.21, Ti126 2.14", "C127": "H132 1.09, H133 1.09, H131 1.09, C128 1.52", "C128": "H134 1.10, O130 1.44, C129 1.52, C127 1.52", "O130": "H121 1.21, C128 1.44, Ti126 1.94", "H131": "C127 1.09"}, "bader_charges_e": {"O116": -1.18, "H121": 0.64, "C127": 0.03, "C128": 0.54, "O130": -1.2, "H131": -0.01}, "gap_eV": {"r²SCAN+rVV10": 2.82, "HSE06-D3(BJ)": 3.92}, "dipole_e_Å": 0.77}, {"state": "intermediate 1", "is": "a minimum", "energy_eV": -0.26, "lengths_Å": {"O116–H131": 4.47, "O130–H121": 1.01, "O130–C128": 1.46, "C127–H131": 1.09, "O116–H121": 2.55}, "bonded_neighbours_Å": {"O116": "Ti105 1.72, Ti126 1.93", "H121": "O130 1.01", "C127": "H131 1.09, H133 1.09, H132 1.09, C128 1.52", "C128": "H134 1.09, O130 1.46, C129 1.51, C127 1.52", "O130": "H121 1.01, C128 1.46, Ti126 2.07", "H131": "C127 1.09"}, "bader_charges_e": {"O116": -1.1, "H121": 0.65, "C127": 0.04, "C128": 0.49, "O130": -1.2, "H131": 0.0}, "gap_eV": {"r²SCAN+rVV10": 2.69, "HSE06-D3(BJ)": 3.8}, "dipole_e_Å": 0.81}, {"state": "intermediate 2", "is": "a minimum", "energy_eV": -0.24, "lengths_Å": {"O116–H131": 3.19, "O130–H121": 1.01, "O130–C128": 1.45, "C127–H131": 1.09, "O116–H121": 2.59}}, {"state": "saddle 2", "is": "a saddle", "energy_eV": 1.6, "lengths_Å": {"O116–H131": 1.4, "O130–H121": 0.98, "O130–C128": 2.28, "C127–H131": 1.26, "O116–H121": 2.59}, "angles_deg": {"C127–H131–O116": 179, "H121–O116–H131": 74, "C128–O130–H121": 94, "O116–H121–O130": 82}, "imaginary_wavenumber_per_cm": 587, "bonded_neighbours_Å": {"O116": "Ti105 1.76, Ti126 2.09", "H121": "O130 0.98", "C127": "H133 1.09, H132 1.09, H131 1.26, C128 1.39", "C128": "H134 1.08, C127 1.39, C129 1.47", "O130": "H121 0.98, Ti126 1.89", "H131": "C127 1.26"}, "bader_charges_e": {"O116": -1.1, "H121": 0.61, "C127": -0.13, "C128": 0.06, "O130": -1.15, "H131": 0.38}, "gap_eV": {"r²SCAN+rVV10": 2.37, "HSE06-D3(BJ)": 3.44}, "dipole_e_Å": 0.74}, {"state": "the path's end", "is": "a minimum", "energy_eV": 0.65, "lengths_Å": {"O116–H131": 0.98, "O130–H121": 0.97, "O130–C128": 3.83, "C127–H131": 2.3, "O116–H121": 2.55}, "bonded_neighbours_Å": {"O116": "H131 0.98, Ti105 1.87, Ti126 2.17", "H121": "O130 0.97", "C127": "H133 1.08, H132 1.09, C128 1.33", "C128": "H134 1.09, C127 1.33, C129 1.49", "O130": "H121 0.97, Ti126 1.83", "H131": "O116 0.98"}, "bader_charges_e": {"O116": -1.21, "H121": 0.59, "C127": -0.06, "C128": -0.04, "O130": -1.16, "H131": 0.6}, "gap_eV": {"r²SCAN+rVV10": 2.18, "HSE06-D3(BJ)": 3.27}, "dipole_e_Å": 0.33}, {"state": "the surface after the step", "is": "a minimum", "lengths_Å": {"O116–H131": 0.97, "O130–H121": 0.97, "O116–H121": 2.55}, "stiff_vibrations_per_cm": [3760, 3778], "bonded_neighbours_Å": {"O116": "H131 0.97, Ti105 1.88, Ti126 2.18", "H121": "O130 0.97", "O130": "H121 0.97, Ti126 1.82", "H131": "O116 0.97"}, "bader_charges_e": {"O116": -1.19, "H121": 0.6, "O130": -1.15, "H131": 0.6}, "gap_eV": {"r²SCAN+rVV10": 2.21, "HSE06-D3(BJ)": 3.32}, "band_edges_from_the_vacuum_eV": {"r²SCAN+rVV10": {"highest_filled": -6.7, "lowest_empty": -4.49}, "HSE06-D3(BJ)": {"highest_filled": -7.49, "lowest_empty": -4.17}}, "dipole_e_Å": 0.3}, {"state": "the leaving gas", "is": "a molecule of C₃H₆", "bonded_neighbours_Å": {"C127": "H133 1.08, H132 1.08, C128 1.33", "C128": "H134 1.09, C127 1.33, C129 1.49"}, "bader_charges_e": {"C127": -0.04, "C128": -0.02}, "homo_lumo_gap_eV": {"r²SCAN+rVV10": 6.02, "HSE06-D3(BJ)": 6.57}}]}, "structures": {"about": "Positions in Å of the reacting groups and the atoms that hold them, with the vacuum along +z. The slab is periodic in its plane, so two bonded atoms may be printed a cell apart. The minima and saddles are r²SCAN+rVV10's.", "the path's start": "Ti105 -0.02 6.10 15.48; O116 -0.47 4.99 16.89; H121 -1.44 4.96 17.04; Ti126 0.32 3.62 18.43; C127 -2.77 4.84 20.91; C128 -1.90 3.69 20.42; C129 -2.72 2.46 20.05; O130 -1.18 4.13 19.29; H131 -2.15 5.70 21.15; H132 -3.47 5.13 20.12; H133 -3.33 4.55 21.80; H134 -1.17 3.42 21.20; H135 -3.45 2.72 19.28; H136 -2.08 1.67 19.66; H137 -3.26 2.08 20.93", "saddle 1": "Ti105 -0.01 6.13 15.53; O116 -0.11 5.18 17.02; H121 -0.88 5.32 17.93; Ti126 0.24 3.56 18.42; C127 -2.36 6.70 19.73; C128 -1.96 5.27 20.06; C129 -3.16 4.36 20.28; O130 -1.18 4.76 18.97; H131 -1.48 7.32 19.55; H132 -2.99 6.71 18.84; H133 -2.92 7.14 20.56; H134 -1.32 5.26 20.94; H135 -3.81 4.39 19.41; H136 -2.83 3.34 20.45; H137 -3.72 4.69 21.15", "saddle 2": "Ti105 0.00 6.13 15.55; O116 -0.01 5.33 17.12; H121 -2.20 4.66 18.33; Ti126 0.04 3.65 18.36; C127 -0.39 7.13 19.04; C128 -1.33 6.49 19.85; C129 -2.77 6.78 19.77; O130 -1.57 4.38 19.02; H131 -0.22 6.29 18.12; H132 -0.76 7.97 18.46; H133 0.62 7.21 19.42; H134 -1.00 5.91 20.70; H135 -3.07 7.10 18.77; H136 -3.39 5.94 20.09; H137 -2.97 7.62 20.45", "the path's end": "Ti105 -0.01 6.09 15.51; O116 0.07 5.41 17.26; H121 -1.88 4.61 18.69; Ti126 0.26 3.52 18.30; C127 0.84 8.05 18.99; C128 -0.41 7.75 19.35; C129 -1.63 8.45 18.85; O130 -1.27 4.03 19.16; H131 0.21 6.14 17.89; H132 1.05 8.86 18.30; H133 1.69 7.51 19.39; H134 -0.57 6.94 20.05; H135 -1.38 9.28 18.19; H136 -2.28 7.76 18.31; H137 -2.22 8.85 19.68"}, "notes_on_the_results": {"doubts": ["The barrier counts from intermediate 1, in which a bond has already changed, and which lies 0.26 eV below the surface from which the reaction energy counts."]}, "run_times": ["search for the lowest product with the learned potential PET-MAD and D3(BJ), 2 runs (159 to 171 atoms): 784 to 931 s each on 16 vCPUs (AMD EPYC, Intel Xeon).", "first guesses at the step's saddles with the learned potential PET-MAD and D3(BJ), 2 runs (159 to 171 atoms): 742 to 1,009 s each on 16 vCPUs (AMD EPYC, Intel Xeon).", "relaxations with a learned potential, and not DFT, 2 runs (150 to 159 atoms): 15 to 52 s each on one shared H100.", "checks of the proposed structures with the learned potential PET-MAD and D3(BJ), 3 runs (159 to 171 atoms): 107 to 397 s each on 8 vCPUs (AMD EPYC, Intel Xeon).", "r²SCAN+rVV10 relaxation in our DFT code, with the learned potential PET-MAD choosing the steps, 11 runs (126 to 159 atoms): 88 to 260 s each on 16 vCPUs (AMD EPYC).", "r²SCAN+rVV10 single point in our DFT code, with a search for lower electronic states, 17 runs (126 to 159 atoms): 220 to 693 s each on 16 vCPUs (AMD EPYC, AMD EPYC 9755, Intel Xeon).", "r²SCAN+rVV10 relaxation of a molecule in our DFT code, with the learned potential PET-MAD choosing the steps (45 atoms): 53 s on 16 vCPUs (AMD EPYC).", "r²SCAN+rVV10 single point of a molecule in our DFT code, with a search for lower electronic states (45 atoms): 74 s on 16 vCPUs (AMD EPYC).", "search for the step's paths with the learned potential PET-MAD and D3(BJ) (159 atoms): 8,157 s on 16 vCPUs (AMD EPYC).", "searches for saddles and their ends with a learned potential, and not DFT, 3 runs (159 atoms): 48 to 297 s each on one shared H100.", "turning groups about their bonds, with no energies: 4 s on 4 vCPUs (AMD EPYC).", "r²SCAN+rVV10 search for saddles and their ends in our DFT code, with the learned potential PET-MAD choosing the steps (159 atoms): 18,328 s on 16 vCPUs (Intel Xeon).", "r²SCAN+rVV10 relaxation of a molecule in our DFT code, with the learned potential PET-MAD choosing the steps (9 atoms): 24 s on 8 vCPUs (AMD EPYC).", "r²SCAN+rVV10 single point of a molecule in our DFT code, with a search for lower electronic states (9 atoms): 53 s on 8 vCPUs (AMD EPYC 9755).", "rev-vdW-DF2 single point in our DFT code, with a search for lower electronic states, 2 runs (150 to 159 atoms): 204 to 239 s each on 16 vCPUs (AMD EPYC).", "RPBE single point in our DFT code, with a search for lower electronic states, 2 runs (150 to 159 atoms): 176 to 201 s each on 16 vCPUs (AMD EPYC).", "HSE06-D3(BJ) single point in our DFT code, with a search for lower electronic states (150 atoms): 37 s on one H100.", "ωB97M-V single point in our DFT code, with a search for lower electronic states (150 atoms): 109 s on one H100.", "rev-vdW-DF2 single point of a molecule in our DFT code, with a search for lower electronic states (9 atoms): 24 s on 8 vCPUs (AMD EPYC).", "RPBE single point of a molecule in our DFT code, with a search for lower electronic states (9 atoms): 9 s on 8 vCPUs (AMD EPYC).", "HSE06-D3(BJ) single point of a molecule in our DFT code, with a search for lower electronic states (9 atoms): 17 s on 8 vCPUs (AMD EPYC).", "ωB97M-V single point of a molecule in our DFT code, with a search for lower electronic states (9 atoms): 85 s on 8 vCPUs (AMD EPYC).", "HSE06-D3(BJ) single point in our DFT code, with a search for lower electronic states (159 atoms): 34 s on one H200.", "ωB97M-V single point in our DFT code, with a search for lower electronic states (159 atoms): 111 s on one H200.", "rev-vdW-DF2 single points on 5 structures in our DFT code, with a search for lower electronic states (159 atoms): 716 s on 16 vCPUs (AMD EPYC).", "RPBE single points on 5 structures in our DFT code, with a search for lower electronic states (159 atoms): 970 s on 16 vCPUs (AMD EPYC).", "HSE06-D3(BJ) single points on 5 structures in our DFT code, with a search for lower electronic states (159 atoms): 193 s on one H100.", "ωB97M-V single points on 5 structures in our DFT code, with a search for lower electronic states (159 atoms): 547 s on one H100.", "r²SCAN+rVV10 force constants by finite differences in our DFT code, 6 runs (150 to 159 atoms): 813 to 4,224 s each on 16 vCPUs (AMD EPYC, Intel Xeon).", "r²SCAN+rVV10 force constants by finite differences in our DFT code (9 atoms): 179 s on 8 vCPUs (AMD EPYC)."]}